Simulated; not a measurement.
{"formula": "MgMnF4", "space_group": "P2_1/c", "property": "relaxed structure and formation energy", "method": {"name": "r²SCAN+U (U = 1.7 eV on Mn)", "program": "dft", "known_error": "On oxides and halides with a U in our tests, it missed measured formation enthalpies by 0.03 eV per atom and volumes by 1% on average. Its competing phases and elements may have used any of our builds. Put on one zero, their energies agreed within 0.13 meV per atom in nine of ten, but about one magnetic run in fifty ended in another state."}, "notes": ["A learned potential took the relaxation's first steps, and DFT finished it. No distortion of lower symmetry was looked for, except any that an order of spins or orbitals brings, so the crystal may be unstable against one.", "The hull is built from a list of measured and predicted phases of these elements, in the same method. Most of those were relaxed by a learned potential and then loosely by DFT, which in a few left the potential's cell as it was.", "The energies of the metals with a U, and of O₂, F₂ and Cl₂, each have a shift that is fitted to measured formation enthalpies.", "In our tests on fluorides of Cr and Co, the method favoured the metal's higher valence by about 0.2 eV per metal atom, which bears on the energy above the hull.", "A label such as F1 counts that element's sites, in the structure's order.", "The formation energy is relative to hcp Mg, Mn's fitted energy and F₂'s fitted energy.", "Its gap is called direct or indirect in the zone of the magnetic cell, which is twice as large as the crystal's primitive cell and folds its bands.", "In our tests on five chlorides and bromides, the gap in r²SCAN with a U was up to 1.5 eV too narrow. We have tested no fluoride, whose gap may be several eV too narrow.", "r²SCAN+U can choose the wrong magnetic order, or give one to a crystal that really has none."], "structure": {"cell": {"a": 5.688, "b": 4.787, "c": 5.672, "beta": 111.6}, "sites": [["Mg", "2a", 0, 0, 0], ["Mn", "2d", 0.5, 0, 0.5], ["F", "4e", 0.1367, 0.2054, 0.3331], ["F", "4e", 0.3374, 0.6767, 0.6328]], "relaxed_in": "r²SCAN+U (U = 1.7 eV on Mn)", "before_relaxation": {"source": "a calculated one from the Alexandria database", "space_group": "P2_1/c", "cell": {"a": 5.782, "b": 4.847, "c": 5.769, "beta": 112.02}, "sites": [["Mg", "2a", 0, 0, 0], ["Mn", "2d", 0.5, 0, 0.5], ["F", "4e", 0.1381, 0.2056, 0.3338], ["F", "4e", 0.3367, 0.6793, 0.6354]]}}, "values": {"formation_energy_eV_per_atom": -3.395, "energy_above_hull_meV_per_atom": 7, "band_gap_eV": 4.42, "gap_is_direct": false, "least_direct_gap_eV": 4.45, "density_g_per_cm3": 3.59, "volume_Å3_per_atom": 11.97, "magnetic_order": "antiferromagnetic", "kind_of_order_is_decided_in_this_method": true, "net_moment_μB_per_formula_unit": 0.0, "dimensions_of_bonding": 3, "is_polar": false, "nearest_neighbours_Å": {"Mg–F": 1.98, "Mn–F": 2.08}, "neighbours": {"Mg": "6 F (2 at 1.98 and 4 at 2.01 Å) [MgF₆ octahedron, angles 82 to 98°]", "Mn": "6 F (2 at 2.08, 2 at 2.12 and 2 at 2.17 Å) [MnF₆ octahedron, angles 76 to 104°]", "F1": "2 Mg at 2.01 Å and 1 Mn at 2.17 Å", "F2": "1 Mg at 1.98 Å and 2 Mn at 2.08 and 2.12 Å"}, "shortest_distances_of_other_pairs_Å": {"Mg–Mn": 3.19, "Mg–Mg": 3.71, "Mn–Mn": 3.71}, "lowest_mixture_of_other_formulas": [{"formula": "MgF2", "space_group": "P4_2/mnm", "share_of_atoms": 0.5, "formation_energy_eV_per_atom": -3.849, "structure_is_from": "the Materials Project"}, {"formula": "MnF2", "space_group": "P4_2/mnm", "share_of_atoms": 0.5, "formation_energy_eV_per_atom": -2.953, "structure_is_from": "the Materials Project"}], "energy_above_that_mixture_meV_per_atom": 7}, "notes_on_the_results": {"notes": ["Through its 6 F, Mg shares edges with 2 Mn, and corners with 4 Mg (Mg–F–Mg 135°) and 4 Mn. Through its 6 F, Mn shares edges with 2 Mg, and corners with 4 Mg and 4 Mn (Mn–F–Mn 124°).", "Learned potentials relaxed some other structures of this formula and put them higher, and DFT didn't calculate them. The nearest is in space group Fmm2, and is estimated to lie about 60 meV per atom higher.", "The relaxed crystal is itself among the listed phases, one from Alexandria.", "Occupations of the d shells' natural orbitals, out of 1 for each spin, with U = 1.7 eV on Mn: Mn, majority 1.00 × 4, 0.99 and minority 0.07, 0.06, 0.03, 0.02 × 2."]}, "run_times": {"relaxation_and_ground_state": ["The learned potential PET-OMat, first guess at the structure, which DFT may not use (12 atoms): 12 s on 4 vCPUs (AMD EPYC).", "r²SCAN+U single point, 11 runs (spin-polarised): from 10 s (12 atoms, 64 k-points, light settings) to 19 s (24 atoms, 32 k-points, light settings) on 4 vCPUs (AMD EPYC), summing to 2.5 min.", "r²SCAN+U single point, 4 runs (spin-polarised): from 6 s (24 atoms, 32 k-points, light settings) to 15 s (24 atoms, 128 k-points) on 16 vCPUs, summing to 46 s.", "r²SCAN+U relaxation (12 atoms, 64 k-points, spin-polarised, 5 steps): 9 s on 16 vCPUs (AMD EPYC).", "r²SCAN+U single point with band energies, 2 runs (24 atoms, 128 k-points, spin-polarised): 16 s (bands at 21 k-points) and 28 s (bands at 96 k-points) on 16 vCPUs (AMD EPYC).", "Together these used 37 vCPU-minutes."]}}